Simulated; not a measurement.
{"formula": "V(OH)F", "space_group": "P2_12_12_1", "property": "electric field gradients and quadrupole couplings", "method": {"name": "r²SCAN+U (U = 1 eV on V)", "program": "dft", "known_error": "In our tests on 74 crystals, none a known magnet or with a U, 83 quadrupole couplings lay typically 10% from the measured ones, but small ones can be far off, and in four salts with nearly degenerate d orbitals Fe's Mössbauer splittings were mostly 1.6 to 3 times too large."}, "notes": ["The gradients are for atoms at rest. Vzz is the tensor's principal value of largest size. A coupling is the size of eQVzz/h, for the isotope's tabulated quadrupole moment Q (Stone, IAEA, INDC(NDS)-0833, 2021).", "The gradients are those of the magnetic state, whose order, uneven filling of the orbitals or slight distortion can give a site a gradient or an asymmetry that the structure's symmetry forbids. Where it makes a site's atoms differ, the largest is given. An NQR line leaves out the hyperfine field of that order, which would split it.", "Our tests had no ²H. Where water or a CH₃, NH₃ or NH₄ group turns, a measured coupling is an average, and can be far smaller.", "The remaining notes are on the crystal's structure and ground state.", "In our tests on oxides, the gap in r²SCAN with a U missed measured ones by 0.5 eV on average, and was about as often too wide as too narrow.", "r²SCAN+U can choose the wrong magnetic order, or give one to a crystal that really has none."], "caution": "Some of these results are doubtful; see the notes after them.", "structure": {"cell": {"a": 4.691, "b": 5.214, "c": 6.239}, "sites": [["V", "4a", 0.2455, 0.0049, 0.1252], ["O", "4a", 0.016, 0.3557, 0.1236], ["H", "4a", 0.1788, 0.4706, 0.1219], ["F", "4a", 0.0012, 0.3375, 0.6255]], "relaxed_in": "r²SCAN+U (U = 1 eV on V)", "starting_structure": "a calculated one from the Open Quantum Materials Database"}, "values": {"sites": {"V": {"Vzz_1e21_V_per_m2": -3.45, "asymmetry": 0.9, "Vzz_axis": "towards a neighbouring O", "isotope": "51V", "quadrupole_coupling_size_MHz": 4.34, "highest_NQR_line_MHz": 0.85}, "O": {"Vzz_1e21_V_per_m2": 10.1, "asymmetry": 0.22, "isotope": "17O", "quadrupole_coupling_size_MHz": 6.27, "highest_NQR_line_MHz": 1.86}, "H": {"Vzz_1e21_V_per_m2": 3.92, "asymmetry": 0.03, "isotope": "2H", "quadrupole_coupling_size_MHz": 0.271, "highest_NQR_line_MHz": 0.206}, "F": {"Vzz_1e21_V_per_m2": -4.37, "asymmetry": 0.84}}}, "ground_state": {"method": "r²SCAN+U", "program": "dft", "energy_above_hull_meV_per_atom": 32, "magnetic_order": "antiferromagnetic"}, "notes_on_the_results": {"notes": ["By Löwdin's projections, V's d orbitals hold 3.54 electrons, and dxy + dx²−y² − (dxz + dyz)/2 − dz² is −0.05, with z along the axis of Vzz. These counts move charge from anions to cations, so they compare only between sites with like neighbours, and to about 0.03 electron. A positive imbalance makes Vzz more positive, but uneven p orbitals, which aren't counted, often outweigh it.", "Where the asymmetry is near 1, Vzz's sign and axis say little."]}, "run_times": {"this_property": ["r²SCAN+U single point with electric field gradients (32 atoms, 120 k-points, spin-polarised): 53 s on 16 vCPUs (Intel Xeon).", "r²SCAN+U single point (32 atoms, 120 k-points, spin-polarised): 53 s on 16 vCPUs (Intel Xeon).", "Together these used 28 vCPU-minutes."]}}